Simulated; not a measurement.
{"formula": "MnCr2TaO8", "space_group": "Cmmm", "property": "altermagnetism and spin splitting", "method": {"name": "r²SCAN+U (U = 1.7 eV on Mn and 1 eV on Cr)", "program": "dft", "known_error": "Its classing of a given order agreed with a second analysis for all 137 antiferromagnets in our tests, so it is as sure as the calculated order and structure."}, "notes": ["These values belong to the calculated collinear order, which may well not be the real one, and another order would have others.", "The values leave out spin–orbit coupling.", "The remaining notes are on the crystal's structure and ground state.", "In our tests on oxides, the gap in r²SCAN with a U missed measured ones by 0.5 eV on average, and was about as often too wide as too narrow.", "r²SCAN+U can choose the wrong magnetic order, or give one to a crystal that really has none."], "caution": "The crystal's structure or ground state is in some doubt; see the notes after the results.", "values": {"is_altermagnet": false, "largest_spin_moment_within_a_sphere_μB": 2.55}, "structure": {"cell": {"a": 6.382, "b": 6.441, "c": 5.921}, "sites": [["Mn", "2a", 0, 0, 0], ["Cr", "4l", 0, 0.5, 0.2427], ["Ta", "2d", 0, 0, 0.5], ["O", "4g", 0.3017, 0, 0], ["O", "4h", 0.3087, 0, 0.5], ["O", "8n", 0, 0.1955, 0.2431]], "relaxed_in": "r²SCAN+U (U = 1.7 eV on Mn and 1 eV on Cr)", "starting_structure": "a calculated one from the Alexandria database"}, "ground_state": {"method": "r²SCAN+U", "program": "dft", "energy_above_hull_meV_per_atom": 32, "magnetic_order": "antiferromagnetic", "kind_of_order_is_decided_in_this_method": false}, "notes_on_the_results": {"notes": ["In the calculated order, spins are parallel out to 3.05 Å, and opposed in half of the Cr–Mn pairs at 3.50 Å and in half at 3.53 Å. The real crystal's pattern can be another.", "It isn't an altermagnet, since a translation takes one spin's atoms to the other's, which makes the two spins' bands the same at every k-point. None of the orders that were searched is one.", "The remaining notes are on the crystal's structure and ground state.", "The magnetic order is undecided, since the lowest states are too close to rank with confidence.", "The gap depends on the order: in r²SCAN+U and on the same k-points, another state, with a net moment of 2.0 μB per formula unit, has no gap.", "In its magnetic order, a distortion strains the crystal by up to 0.2% and shifts atoms by up to 0.04 Å, which is averaged out in the structure that is given."]}}